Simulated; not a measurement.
{"formula": "C12H8Ag3N3O7", "space_group": "P-1", "property": "effective masses", "method": {"name": "r²SCAN+rVV10 without spin–orbit coupling or phonons, as the bare bands' conductivity masses, averaged over each edge's carriers at 300 K", "program": "The DFT code and BoltzTraP2 26.3.1"}, "notes": ["A carrier's mass is the harmonic mean over directions.", "The distance to the next band is the least at one k-point, among the states within 0.1 eV of the edge.", "A density-of-states mass gives the effective density of states at 300 K, and can lie under the conductivity mass where a band isn't parabolic.", "Coordinates of k are in the reciprocal axes of the conventional cell.", "The remaining notes are on the crystal's structure and ground state.", "r²SCAN+rVV10 puts Cu's and Ag's filled d levels too high, so such a compound's gap is typically 0.6 to 1.1 eV too narrow, and can close."], "caution": "Some of these results are doubtful; see the notes after them.", "structure": {"cell": {"a": 7.91, "b": 10.168, "c": 10.408, "alpha": 64.44, "beta": 71.38, "gamma": 82.15}, "sites": [["Ag", "2i", 0.0117, 0.369, 0.4746], ["Ag", "2i", 0.2504, 0.1224, 0.5019], ["Ag", "2i", 0.3616, 0.3882, 0.5131], ["C", "2i", -0.0022, 0.0793, 0.2023], ["C", "2i", 0.0288, 0.8161, 0.0455], ["C", "2i", 0.0466, 0.2678, 0.7893], ["C", "2i", 0.0699, 0.1615, 0.0513], ["C", "2i", 0.1963, 0.8801, 0.986], ["C", "2i", 0.2285, 0.3609, 0.1887], ["C", "2i", 0.2414, 0.5356, 0.923], ["C", "2i", 0.2592, 0.9625, 0.8339], ["C", "2i", 0.3099, 0.4169, 0.0226], ["C", "2i", 0.33, 0.5847, 0.7723], ["C", "2i", 0.457, 0.5953, 0.1861], ["C", "2i", 0.462, 0.3502, 0.9657], ["O", "2i", 0.0569, 0.7152, 0.2866], ["O", "2i", 0.1023, 0.4339, 0.2357], ["O", "2i", 0.14, 0.8752, 0.4901], ["O", "2i", 0.2064, 0.3088, 0.7425], ["O", "2i", 0.2982, 0.2469, 0.2647], ["O", "2i", 0.3315, 0.7207, 0.4303], ["O", "2i", 0.4235, 0.9072, 0.4407], ["N", "2i", 0.1642, 0.9828, 0.7409], ["N", "2i", 0.2982, 0.8351, 0.4526], ["N", "2i", 0.4793, 0.5221, 0.7178], ["H", "2i", 0.0704, 0.0601, 0.2812], ["H", "2i", 0.1223, 0.5904, 0.9618], ["H", "2i", 0.2029, 0.2058, 1.0079], ["H", "2i", 0.274, 0.8692, 0.0588], ["H", "2i", 0.2795, 0.6775, 0.6931], ["H", "2i", 0.3364, 0.6434, 0.2335], ["H", "2i", 0.388, 1.0159, 0.7829], ["H", "2i", 0.4828, 0.7421, 0.9583]], "relaxed_in": "r²SCAN+rVV10", "starting_structure": "a measured one from the Crystallography Open Database"}, "values": {"electron_mass_mₑ": 4.2, "electron_masses_by_direction_mₑ": {"at 10° from c": 2.2, "at 11° from the normal to the bc plane": 4.8, "at 11° from the normal to the ac plane": 17}, "electron_mass_within_layers_mₑ": 4.3, "electron_density_of_states_mass_mₑ": 3.9, "effective_density_of_conduction_states_at_300_K_per_cm3": 1.9e+20, "conduction_bottom_at": "zone-boundary point k = (0.5, 0.5, 0.5)", "distance_to_the_next_conduction_band_eV": 0.14, "hole_mass_mₑ": 13, "hole_masses_by_direction_mₑ": {"at 15° from the normal to the ac plane": 7.3, "at 20° from [101]": 19, "at 3° from [10−1]": 25}, "hole_mass_within_layers_mₑ": 14, "hole_density_of_states_mass_mₑ": 9.4, "effective_density_of_valence_states_at_300_K_per_cm3": 7.2e+20, "valence_top_at": "zone-boundary point k = (0, 0.5, 0.5)", "distance_to_the_next_valence_band_eV": 0.0}, "ground_state": {"method": "r²SCAN+rVV10", "program": "dft", "energy_above_hull_meV_per_atom": 361, "magnetic_order": "none"}, "notes_on_the_results": {"notes": ["The remaining notes are on the crystal's structure and ground state.", "Its volume ends 6% smaller than in the measured structure from which it began. The calculation leaves out thermal and zero-point expansion."], "on_the_method": {"known_error": "We have no test on bands as narrow as its electrons' and holes', whose masses depend strongly on the functional, and whose real carriers often hop as small polarons."}}, "run_times": {"this_property": ["r²SCAN+rVV10 single point with band energies, 5 runs (66 atoms, 18 k-points): from 15 s (bands at 7 k-points) to 1.8 min (bands at 320 k-points) on 16 vCPUs (AMD EPYC), summing to 5.5 min.", "BoltzTraP2, band interpolation and Boltzmann transport (66 atoms, 7 bands, 298 irreducible k-points): 5 s on 4 vCPUs (AMD EPYC).", "Together these used 88 vCPU-minutes."]}}